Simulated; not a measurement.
{"formula": "Y6AlSe3S2", "space_group": "C2/m", "property": "orbital make-up of the electronic states", "method": {"name": "r²SCAN, with Löwdin's projections of the states", "program": "our DFT code", "known_error": "In our tests on 61 crystals, our DFT code and VASP agreed within 0.05 eV on a centre and 1 point on a share nine times in ten, but another choice of orbitals often changes a share by 10 to 60% of itself, and typically moves a centre by 0.1 eV, or by 0.3 for an early metal's d and 0.7 for a metal's p."}, "notes": ["Our DFT code projects the states on free atoms' orbitals, made orthogonal by Löwdin's method, and our own script averages over energy, so counts and shares are approximate.", "A shell's centre is the mean energy of the middle 80% of its filled states, over all its element's atoms, and its marks are the means around their 10% and 90% points. Its count includes its share of the bonds, so a formally empty shell has one too.", "Energies are from the Fermi level, and states are counted down to −17 eV. A shell may have gaps between its marks, so its centre is a mean and needn't be a level. Weight in a distant band can pull a mark far out, and the centre too.", "Densities of states are of both spins, and are converged to about 5%, except beside narrow peaks and in dips. Those at the Fermi level are averaged over about 0.1 eV, so beside a steep edge they take in its tail.", "The rest of the states lies in shells that aren't named, such as most elements' outer s, or in no orbital, as between the atoms. Most metals' empty p shells aren't projected on, so their neighbours' counts and shares take in part of that weight.", "The d shell of Y is wide enough to take in part of the neighbours' states, so its weight in the filled states and at the Fermi level can be too high.", "These states are calculated without spin–orbit coupling, which would split Se 4p."], "values": {"filled_shells": {"Y 4d": {"electrons_per_atom": 2.1, "centre_eV": null, "lower_mark_eV": null, "upper_mark_eV": -0.4}, "Al 3p": {"electrons_per_atom": 2.4, "centre_eV": -1.33, "lower_mark_eV": -3.6, "upper_mark_eV": -0.6}, "Se 4p": {"electrons_per_atom": 4.6, "centre_eV": -4.83, "lower_mark_eV": -6.1, "upper_mark_eV": -4.0}, "S 3p": {"electrons_per_atom": 4.6, "centre_eV": -5.46, "lower_mark_eV": -6.4, "upper_mark_eV": -4.5}}, "states_at_the_fermi_level_per_eV_per_atom": 0.4, "mean_states_per_eV_per_atom_in_ranges_from_the_fermi_level": {"−1.5 to 0 eV": 0.4, "−0.3 to 0 eV": 0.36, "0 to 0.3 eV": 0.41, "0 to 1.5 eV": 0.55}, "shares_at_the_fermi_level_percent": {"Y 4d": 80, "Al 3p": 6, "Se 4p": 5, "S 3p": 2, "the rest": 7}, "states_at_the_fermi_level_per_eV_per_atom_of_its_element": {"Y 4d": 0.63, "Al 3p": 0.29, "Se 4p": 0.077, "S 3p": 0.056}}, "structure": {"cell": {"a": 17.838, "b": 3.969, "c": 8.264, "beta": 104.25}, "sites": [["Y", "4i", 0.1642, 0, 0.0934], ["Y", "4i", 0.1707, 0, 0.5713], ["Y", "4i", 0.4966, 0, 0.7488], ["Al", "2a", 0, 0, 0], ["Se", "2c", 0, 0, 0.5], ["Se", "4i", 0.3315, 0, 0.1711], ["S", "4i", 0.3306, 0, 0.663]], "relaxed_in": "r²SCAN", "starting_structure": "a calculated one from the Alexandria database"}, "ground_state": {"method": "r²SCAN", "program": "our DFT code", "energy_above_hull_meV_per_atom": 46, "magnetic_order": "none"}, "notes_on_the_results": {"notes": ["Part of Y 4d lies far down, among the s bands, which pull its lower mark down to −9.7 eV, and can pull its centre too, which comes out at −3.37 eV, so neither is given as a value.", "Within 1.5 eV of the Fermi level the density of states, per eV and atom and averaged over about 0.1 eV, is highest (0.83) at the upper end of that range. Within 1.5 eV of the Fermi level it is lowest (0.25) at −0.70 eV."]}, "run_times": {"this_property": ["Our DFT code, r²SCAN single point with density of states (12 atoms, 405 k-points, 2,312-point k-mesh for the density of states): 76 s on 16 vCPUs (AMD EPYC)."]}}